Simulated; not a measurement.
{"formula": "Sr3Cu2Sc2O5S2", "space_group": "I4/mmm", "property": "effective masses", "method": {"name": "r²SCAN without spin–orbit coupling or phonons, as the bare bands' conductivity masses, averaged over each edge's carriers at 300 K", "program": "The DFT code and BoltzTraP2 26.3.1", "known_error": "In our tests against HSE06 with spin–orbit coupling, r²SCAN's mean masses were 8% off for the electrons of 12 semiconductors and 13% off for the holes of nine, which were mostly too light."}, "notes": ["A carrier's mass is the harmonic mean over directions.", "The distance to the next band is the least at one k-point, among the states within 0.1 eV of the edge.", "Values are capped at 50 mₑ. A heavier mass is only rough, and the interpolation's noise can make it far too light.", "The remaining notes are on the crystal's structure and ground state.", "r²SCAN puts Cu's and Ag's filled d levels too high, so such a compound's gap is typically 0.8 to 1.5 eV too narrow, and can close."], "structure": {"cell": {"a": 4.068, "c": 25.937}, "sites": [["Sr", "2a", 0, 0, 0], ["Sr", "4e", 0, 0, 0.1445], ["Cu", "4d", 0, 0.5, 0.25], ["Sc", "4e", 0, 0, 0.4237], ["O", "2b", 0, 0, 0.5], ["O", "8g", 0, 0.5, 0.0864], ["S", "4e", 0, 0, 0.3009]], "relaxed_in": "r²SCAN", "starting_structure": "a measured one from the Crystallography Open Database"}, "values": {"electron_mass_mₑ": 0.44, "electron_masses_by_direction_mₑ": {"in the ab plane": 0.41, "along c": 0.54}, "electron_density_of_states_mass_mₑ": 0.42, "effective_density_of_conduction_states_at_300_K_per_cm3": 6.9e+18, "conduction_bottom_at": "Γ", "distance_to_the_next_conduction_band_eV": 0.31, "hole_mass_mₑ": 1.5, "hole_masses_by_direction_mₑ": {"in the ab plane": 1.0, "along c": "over 50"}, "hole_density_of_states_mass_mₑ": 4.1, "effective_density_of_valence_states_at_300_K_per_cm3": 2.1e+20, "valence_top_at": "Γ", "distance_to_the_next_valence_band_eV": 0.0}, "ground_state": {"method": "r²SCAN", "program": "dft", "energy_above_hull_meV_per_atom": 46, "magnetic_order": "none"}, "notes_on_the_results": {"notes": ["Holes, whose edge lies at Γ: 1.03 mₑ in the ab plane and over 560 along c, with a harmonic mean of 1.54. Their density-of-states mass, with all bands and valleys, is 4.12 mₑ. Two bands meet at the edge."]}, "run_times": {"this_property": ["r²SCAN single point with band energies, 3 runs (14 atoms, 49 k-points): from 6 s (bands at 1 k-point) to 11 s (bands at 47 k-points) on 4 vCPUs (AMD EPYC), summing to 26 s.", "r²SCAN single point with band energies, 4 runs (14 atoms, 49 k-points): from 8 s (bands at 85 k-points) to 17 s (bands at 157 k-points) on 16 vCPUs, summing to 53 s.", "BoltzTraP2, band interpolation and Boltzmann transport (14 atoms, 5 bands, 304 irreducible k-points): 9 s on 4 vCPUs (AMD EPYC).", "Together these used 16 vCPU-minutes."]}}